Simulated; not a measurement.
{"material": "WSi₂ on CdSe(0001)", "family": "semiconductors under one contact", "design": {"semiconductor": "CdSe", "face": "(0001)", "contact": "WSi2"}, "name": "WSi₂ on CdSe(0001)", "semiconductor": "CdSe", "semiconductor_face": "(0001)", "contact": "WSi2", "contact_structure": "MoSi₂ type", "contact_space_group": "I4/mmm", "spin": "none, so any magnetic order is left out", "terminating_element": null, "segregated_element": null, "method": "Periodic cells of alternating semiconductor and contact, each with two interfaces and its own orientation of the contact, which takes the strain. The learned potential PET-MAD chose each cell's endings and arrangement. Our DFT code then relaxed all but the semiconductor's middle in r²SCAN (PAW, 480 eV). A barrier joins r²SCAN's Fermi level to the bulk's HSE06 band edges through the electrostatic potential in that middle, with spin–orbit coupling in the valence edge. It is the named face's, and the interface energy is the mean of that face's and the opposite one's. The interface energy is against the bulk semiconductor and the strained contact, whose strain energy is the learned potential's, at the chemical potentials given, which are in the middle of any range that is left free, and against the pure element for any added atoms. That with no reservoir has each cell at the potentials that favour it least, of those that the two crystals allow. A relaxation has settled once its forces are under 0.12 eV/Å and the next step promises under 0.03 eV, or once they are under 0.35 eV/Å and two steps have gained under 0.03 eV.", "check_against_measurements": {"summary": "The calculated electron barriers were compared with 84 published values, for cleanly laid metals and a few silicides on 16 semiconductors, and their difference between two semiconductors under one contact was 0.42 eV off (root mean square), or 0.38 eV without two partly finished cases. Diamond, SiC, GaN and ZnO were then set aside, as their barriers had been 0.6 to 1.2 eV off in separate checks of changing the contact, and on the other eleven it was 0.30 eV off, against 0.58 eV for predicting none, with barriers that were 0.16 eV too low on average, and nearly 0.4 eV on ZnS, ZnTe and CdTe. The difference between two contacts on one III–V crystal was worse than predicting none, and so was that between two nitrides or other such compounds on Si or Ge. On Ge, counting a later comparison, six of the seven contacts that were calculated under 0.35 eV measure 0.49 to 0.60. The ordered alloys, InAs, GaSb, AlSb, AlP, BP, BAs, BeTe, CdSe, the polar faces of CdS, compound contacts on any of these but Si and Ge, hole barriers, interface energies and the effect of changing the face are unchecked.", "properties": {"electron barrier": {"bar": "missed, with an error in a change of 0.42 eV, against a bar of 0.40 and 1.50 for predicting no change, once two partly finished cases are counted", "least_change_taken_as_resolved": "0.45 eV"}}, "failed": {"a barrier's change between two contacts on one III–V crystal": "an error in a change of 0.22 eV, against a bar of 0.40 and 0.17 for predicting no change", "a barrier's change between two nitrides or other such compounds on Si or Ge": "an error in a change of 0.36 eV, against a bar of 0.40 and 0.26 for predicting no change"}}, "notes": ["on this polar face the barrier is rough, as the potential's slope in the semiconductor's middle is followed in a straight line to the face", "every interface is clean and at 0 K; the search lets the outer 3 to 4 Å of each crystal mix, which for a reactive metal can take up most or all of the contact, as that may be only 11 Å thick", "the search is short and can miss the lowest arrangement, and the barriers have no image lowering or band bending", "the k-mesh is shifted to leave out the zone's centre, so states at a band's very edge aren't sampled; a negative barrier means that the Fermi level lies in the band, and its size is rough", "VASP supplied the band edges' small steps from the k-mesh to the true extrema, and the spin–orbit shift", "the search could add or remove outer atoms, so the element that meets the contact needn't be the one that usually ends this face"], "caution": "Some of these results are doubtful; see the notes after them.", "electron_barrier_eV": -0.46, "hole_barrier_eV": 1.88, "hse06_band_gap_eV": 1.41, "interface_energy_J_per_m2": 1.9, "interface_energy_with_no_reservoir_J_per_m2": 2.4, "values_are": "means over the cells", "cells_without_a_result": 0, "barrier_standard_error_eV": 0.25, "barrier_standard_error_is": "from these cells' scatter", "chemical_potentials_against_the_elements_eV": {"Cd": -0.76, "Se": -0.76, "W": -0.47, "Si": -0.23}, "cells": [{"contact_face": "(001)", "contact_strains_percent": [-0.6, -4.3], "area_angstrom2": 98.1, "formula": "Cd42Se48Si65W30", "electron_barrier_eV": -0.49, "hole_barrier_eV": 1.9, "interface_energy_J_per_m2": 2.2, "rough_electron_barrier_at_the_opposite_face_eV": 0.15, "depth_of_the_deepest_atom_whose_bonding_differs_from_the_bulks_angstrom": 3.9, "k_mesh": [4, 2, 1], "largest_force_eV_per_angstrom": 0.069, "relaxation_settled": true, "thickest_mixed_layer_angstrom": 0.0, "contact_atoms": 95, "contact_atoms_over_3.6_angstrom_from_the_semiconductors": 76, "structure_from_the_learned_potential": {"lattice_angstrom": [[-8.692, 0.0, 0.0], [2.173, -11.292, 0.0], [-2.608, 3.891, 40.048]], "species": ["Si", "Si", "Si", "Si", "Si", "Si", "Si", "Si", "Si", "Si", "W", "W", "W", "W", "W", "W", "W", "W", "W", "W", "Si", "Si", "Si", "Si", "Si", "Si", "Si", "Si", "Si", "Si", "Se", "Se", "Se", "Se", "Se", "Se", "Cd", "Cd", "Cd", "Cd", "Cd", "Cd", "Se", "Se", "Se", "Se", "Se", "Se", "Cd", "Cd", "Cd", "Cd", "Cd", "Cd", "Se", "Se", "Se", "Se", "Se", "Se", "Cd", "Cd", "Cd", "Cd", "Cd", "Cd", "Se", "Se", "Se", "Se", "Se", "Se", "Cd", "Cd", "Cd", "Cd", "Cd", "Cd", "Se", "Se", "Se", "Se", "Se", "Se", "Cd", "Cd", "Cd", "Cd", "Cd", "Cd", "Se", "Se", "Se", "Se", "Se", "Se", "Cd", "Cd", "Cd", "Cd", "Cd", "Cd", "Se", "Se", "Se", "Se", "Se", "Se", "Cd", "Cd", "Cd", "Cd", "Cd", "Cd", "Se", "Se", "Se", "Si", "Se", "Se", "Se", "Si", "Si", "Si", "Si", "Si", "Si", "Si", "Si", "Si", "Si", "Si", "Si", "Si", "Si", "W", "W", "W", "W", "W", "W", "W", "W", "W", "W", "Si", "Si", "Si", "Si", "Si", "Si", "Si", "Si", "Si", "Si", "Si", "Si", "Si", "Si", "Si", "Si", "Si", "Si", "Si", "Si", "W", "W", "W", "W", "W", "W", "W", "W", "W", "W", "Si", "Si", "Si", "Si", "Si", "Si", "Si", "Si", "Si", "Si"], "cartesian_positions_angstrom": [[-5.727, -5.363, -17.493], [-1.38, -5.362, -17.496], [0.783, -7.63, -17.462], [-3.564, -7.63, -17.464], [-1.401, -9.889, -17.45], [-5.748, -9.889, -17.45], [-1.401, -0.847, -17.44], [-5.747, -0.847, -17.439], [-7.909, -3.101, -17.448], [-3.563, -3.101, -17.448], [-5.737, -7.609, -16.233], [-1.392, -7.609, -16.235], [-3.55, -5.363, -16.236], [0.795, -5.362, -16.235], [-1.391, -3.122, -16.215], [-5.738, -3.121, -16.213], [0.767, -9.88, -16.173], [-3.579, -9.88, -16.174], [-3.579, -0.846, -16.151], [-7.925, -0.846, -16.152], [-5.707, -5.376, -14.844], [-1.362, -5.376, -14.845], [-1.415, -9.812, -14.807], [-5.761, -9.813, -14.807], [0.787, -7.571, -14.816], [-3.558, -7.571, -14.816], [-5.76, -0.892, -14.787], [-1.414, -0.893, -14.787], [-3.567, -3.138, -14.777], [-7.914, -3.138, -14.777], [-1.461, -9.299, -12.515], [-5.806, -9.299, -12.515], [-5.784, -1.414, -12.468], [-1.438, -1.415, -12.468], [-5.616, -5.472, -12.496], [-1.27, -5.473, -12.496], [-7.701, -3.733, -12.183], [-3.354, -3.734, -12.182], [-3.658, -7.596, -12.13], [0.688, -7.596, -12.13], [-3.601, -0.315, -11.398], [-7.947, -0.315, -11.398], [-2.428, -3.754, -9.509], [-6.774, -3.754, -9.51], [-4.164, -7.48, -9.457], [0.182, -7.48, -9.457], [-2.137, -11.287, -8.946], [-6.483, -11.287, -8.945], [-6.353, -8.66, -8.423], [-0.187, -4.994, -8.456], [-2.007, -8.66, -8.423], [-4.533, -4.994, -8.456], [-6.492, -1.41, -8.363], [-2.146, -1.41, -8.363], [-6.519, -8.782, -5.757], [0.0, -5.018, -5.757], [-2.173, -8.782, -5.757], [-4.346, -5.018, -5.757], [-6.519, -1.255, -5.757], [-2.173, -1.255, -5.757], [-4.346, -7.528, -4.877], [-6.519, -3.764, -4.877], [0.0, -7.528, -4.877], [-2.173, -3.764, -4.877], [-4.346, 0.0, -4.877], [0.0, 0.0, -4.877], [-4.346, -7.528, -2.212], [-6.519, -3.764, -2.212], [0.0, -7.528, -2.212], [-2.173, -3.764, -2.212], [-4.346, 0.0, -2.212], [0.0, 0.0, -2.212], [-6.519, -8.782, -1.332], [0.0, -5.018, -1.332], [-2.173, -8.782, -1.332], [-4.346, -5.018, -1.332], [-6.519, -1.255, -1.332], [-2.173, -1.255, -1.332], [-6.519, -8.782, 1.332], [0.0, -5.018, 1.332], [-2.173, -8.782, 1.332], [-4.346, -5.018, 1.332], [-6.519, -1.255, 1.332], [-2.173, -1.255, 1.332], [-4.346, -7.528, 2.212], [-6.519, -3.764, 2.212], [0.0, -7.528, 2.212], [-2.173, -3.764, 2.212], [-4.346, 0.0, 2.212], [0.0, 0.0, 2.212], [-4.346, -7.528, 4.877], [-6.519, -3.764, 4.877], [0.0, -7.528, 4.877], [-2.173, -3.764, 4.877], [-4.346, 0.0, 4.877], [0.0, 0.0, 4.877], [-6.519, -8.782, 5.757], [0.0, -5.018, 5.757], [-2.173, -8.782, 5.757], [-4.346, -5.018, 5.757], [-6.519, -1.255, 5.757], [-2.173, -1.255, 5.757], [-6.661, -8.836, 8.385], [0.147, -4.875, 8.381], [-2.135, -8.586, 8.464], [-4.533, -5.045, 8.452], [-6.438, -1.311, 8.486], [-2.24, -1.382, 8.505], [-6.523, -11.374, 8.788], [-2.219, -4.038, 8.974], [-2.153, -11.116, 8.919], [-4.542, -7.55, 9.32], [0.015, -7.312, 9.503], [-6.455, -3.712, 9.804], [-6.799, -6.602, 11.337], [-1.867, -5.932, 11.368], [-4.163, -8.928, 11.674], [-7.184, -3.763, 12.282], [0.652, -10.072, 12.244], [-4.158, -1.39, 12.283], [-8.037, -1.486, 12.339], [-6.38, -8.491, 12.459], [-0.518, -4.789, 12.946], [-3.016, -7.266, 12.933], [-6.06, -0.878, 13.404], [-6.23, -3.796, 14.561], [0.402, -10.442, 14.624], [-1.802, -3.74, 14.635], [-3.883, -1.499, 14.636], [-4.021, -6.051, 14.67], [-1.811, -8.22, 14.686], [-4.02, -10.328, 14.682], [0.329, -6.037, 14.714], [-8.398, -1.47, 14.723], [-6.173, -8.229, 14.731], [-6.156, -1.497, 15.923], [-3.996, -3.763, 15.938], [-1.818, -10.486, 15.989], [-1.814, -1.472, 16.0], [-6.184, -5.989, 16.018], [0.332, -8.223, 16.044], [-6.162, -10.501, 16.044], [0.347, -3.732, 16.058], [-4.01, -8.236, 16.083], [-1.843, -5.988, 16.096], [0.344, -10.505, 17.291], [0.348, -5.984, 17.327], [-1.83, -8.254, 17.328], [-3.984, -10.526, 17.293], [-8.326, -1.472, 17.303], [-1.841, -3.721, 17.291], [-4.02, -5.981, 17.321], [-6.188, -8.245, 17.334], [-3.998, -1.481, 17.259], [-6.152, -3.732, 17.268], [0.338, -8.247, 18.64], [0.347, -3.731, 18.621], [-1.834, -5.988, 18.643], [-4.004, -8.25, 18.648], [-6.17, -10.507, 18.624], [-1.824, -1.473, 18.609], [-4.001, -3.73, 18.606], [-6.18, -5.986, 18.636], [-1.826, -10.51, 18.612], [-6.166, -1.479, 18.614], [0.341, -5.99, 19.959], [-8.343, -1.47, 19.925], [-1.832, -3.728, 19.933], [-4.009, -5.987, 19.954], [-6.18, -8.245, 19.96], [0.344, -10.503, 19.931], [-3.998, -1.472, 19.911], [-6.171, -3.73, 19.924], [-1.832, -8.25, 19.962], [-3.998, -10.508, 19.935], [0.34, -8.251, 21.282], [0.347, -3.732, 21.255], [-1.834, -5.989, 21.276], [-4.006, -8.251, 21.282], [-6.173, -10.505, 21.261], [-1.822, -1.472, 21.246], [-4.0, -3.732, 21.254], [-6.179, -5.989, 21.277], [-1.825, -10.505, 21.26], [-6.166, -1.472, 21.247]]}, "structure_relaxed_in_r2scan": {"lattice_angstrom": [[-8.692, 0.0, 0.0], [2.173, -11.292, 0.0], [-2.604, 3.889, 40.041]], "species": ["Si", "Si", "Si", "Si", "Si", "Si", "Si", "Si", "Si", "Si", "W", "W", "W", "W", "W", "W", "W", "W", "W", "W", "Si", "Si", "Si", "Si", "Si", "Si", "Si", "Si", "Si", "Si", "Se", "Se", "Se", "Se", "Se", "Se", "Cd", "Cd", "Cd", "Cd", "Cd", "Cd", "Se", "Se", "Se", "Se", "Se", "Se", "Cd", "Cd", "Cd", "Cd", "Cd", "Cd", "Se", "Se", "Se", "Se", "Se", "Se", "Cd", "Cd", "Cd", "Cd", "Cd", "Cd", "Se", "Se", "Se", "Se", "Se", "Se", "Cd", "Cd", "Cd", "Cd", "Cd", "Cd", "Se", "Se", "Se", "Se", "Se", "Se", "Cd", "Cd", "Cd", "Cd", "Cd", "Cd", "Se", "Se", "Se", "Se", "Se", "Se", "Cd", "Cd", "Cd", "Cd", "Cd", "Cd", "Se", "Se", "Se", "Se", "Se", "Se", "Cd", "Cd", "Cd", "Cd", "Cd", "Cd", "Se", "Se", "Se", "Si", "Se", "Se", "Se", "Si", "Si", "Si", "Si", "Si", "Si", "Si", "Si", "Si", "Si", "Si", "Si", "Si", "Si", "W", "W", "W", "W", "W", "W", "W", "W", "W", "W", "Si", "Si", "Si", "Si", "Si", "Si", "Si", "Si", "Si", "Si", "Si", "Si", "Si", "Si", "Si", "Si", "Si", "Si", "Si", "Si", "W", "W", "W", "W", "W", "W", "W", "W", "W", "W", "Si", "Si", "Si", "Si", "Si", "Si", "Si", "Si", "Si", "Si"], "cartesian_positions_angstrom": [[-5.721, -5.379, -17.508], [-1.375, -5.368, -17.506], [0.784, -7.622, -17.46], [-3.56, -7.626, -17.464], [-1.403, -9.857, -17.456], [-5.751, -9.856, -17.457], [-1.406, -0.86, -17.439], [-5.751, -0.867, -17.438], [-7.926, -3.093, -17.452], [-3.578, -3.098, -17.456], [-5.731, -7.604, -16.23], [-1.389, -7.603, -16.233], [-3.546, -5.343, -16.235], [0.801, -5.337, -16.232], [-1.406, -3.134, -16.221], [-5.751, -3.15, -16.219], [0.769, -9.93, -16.158], [-3.578, -9.933, -16.163], [-3.584, -0.789, -16.101], [-7.924, -0.786, -16.1], [-5.682, -5.424, -14.808], [-1.354, -5.388, -14.818], [-1.409, -9.737, -14.777], [-5.759, -9.72, -14.77], [0.81, -7.549, -14.784], [-3.565, -7.528, -14.78], [-5.757, -1.043, -14.744], [-1.418, -1.017, -14.746], [-3.603, -3.078, -14.747], [-7.954, -3.063, -14.745], [-1.462, -9.324, -12.505], [-5.803, -9.325, -12.498], [-5.767, -1.463, -12.439], [-1.423, -1.456, -12.444], [-5.648, -5.476, -12.485], [-1.298, -5.471, -12.494], [-7.747, -3.741, -12.23], [-3.402, -3.742, -12.229], [-3.658, -7.594, -12.18], [0.686, -7.591, -12.184], [-3.582, -0.35, -11.419], [-7.93, -0.355, -11.42], [-2.421, -3.746, -9.484], [-6.766, -3.747, -9.481], [-4.167, -7.476, -9.452], [0.178, -7.477, -9.455], [-2.137, -11.272, -8.966], [-6.483, -11.273, -8.965], [-6.353, -8.647, -8.441], [-0.195, -4.99, -8.471], [-2.006, -8.647, -8.44], [-4.541, -4.989, -8.471], [-6.491, -1.392, -8.374], [-2.145, -1.392, -8.374], [-6.519, -8.782, -5.757], [0.0, -5.018, -5.757], [-2.173, -8.782, -5.757], [-4.346, -5.018, -5.757], [-6.519, -1.255, -5.757], [-2.173, -1.255, -5.757], [-4.346, -7.528, -4.877], [-6.519, -3.764, -4.877], [0.0, -7.528, -4.877], [-2.173, -3.764, -4.877], [-4.346, 0.0, -4.877], [0.0, 0.0, -4.877], [-4.346, -7.528, -2.212], [-6.519, -3.764, -2.212], [0.0, -7.528, -2.212], [-2.173, -3.764, -2.212], [-4.346, 0.0, -2.212], [0.0, 0.0, -2.212], [-6.519, -8.782, -1.332], [0.0, -5.018, -1.332], [-2.173, -8.782, -1.332], [-4.346, -5.018, -1.332], [-6.519, -1.255, -1.332], [-2.173, -1.255, -1.332], [-6.519, -8.782, 1.332], [0.0, -5.018, 1.332], [-2.173, -8.782, 1.332], [-4.346, -5.018, 1.332], [-6.519, -1.255, 1.332], [-2.173, -1.255, 1.332], [-4.346, -7.528, 2.212], [-6.519, -3.764, 2.212], [0.0, -7.528, 2.212], [-2.173, -3.764, 2.212], [-4.346, 0.0, 2.212], [0.0, 0.0, 2.212], [-4.346, -7.528, 4.877], [-6.519, -3.764, 4.877], [0.0, -7.528, 4.877], [-2.173, -3.764, 4.877], [-4.346, 0.0, 4.877], [0.0, 0.0, 4.877], [-6.519, -8.782, 5.757], [0.0, -5.018, 5.757], [-2.173, -8.782, 5.757], [-4.346, -5.018, 5.757], [-6.519, -1.255, 5.757], [-2.173, -1.255, 5.757], [-6.699, -8.835, 8.37], [0.154, -4.848, 8.365], [-2.143, -8.614, 8.443], [-4.513, -5.033, 8.422], [-6.444, -1.284, 8.485], [-2.23, -1.371, 8.516], [-6.521, -11.347, 8.912], [-2.207, -4.031, 9.051], [-2.147, -11.131, 9.034], [-4.564, -7.543, 9.322], [-0.028, -7.284, 9.524], [-6.44, -3.712, 9.793], [-6.787, -6.599, 11.304], [-1.892, -5.897, 11.31], [-4.175, -8.98, 11.604], [-7.181, -3.734, 12.271], [0.663, -10.067, 12.207], [-4.176, -1.425, 12.228], [-8.081, -1.487, 12.288], [-6.358, -8.491, 12.43], [-0.521, -4.78, 12.939], [-3.048, -7.274, 12.937], [-6.078, -0.908, 13.386], [-6.256, -3.785, 14.523], [0.409, -10.474, 14.579], [-1.781, -3.645, 14.568], [-3.876, -1.551, 14.587], [-4.042, -6.076, 14.643], [-1.819, -8.19, 14.665], [-3.99, -10.302, 14.62], [0.301, -6.086, 14.652], [-8.415, -1.501, 14.684], [-6.143, -8.222, 14.702], [-6.144, -1.52, 15.862], [-3.986, -3.765, 15.95], [-1.805, -10.487, 15.997], [-1.826, -1.45, 15.962], [-6.19, -5.98, 15.996], [0.34, -8.258, 16.009], [-6.163, -10.51, 16.031], [0.339, -3.722, 16.054], [-4.007, -8.248, 16.07], [-1.863, -5.962, 16.067], [0.353, -10.505, 17.29], [0.333, -5.985, 17.294], [-1.826, -8.241, 17.311], [-3.981, -10.528, 17.259], [-8.323, -1.473, 17.288], [-1.842, -3.71, 17.279], [-4.029, -5.992, 17.305], [-6.183, -8.248, 17.316], [-4.001, -1.478, 17.254], [-6.157, -3.726, 17.252], [0.341, -8.244, 18.611], [0.347, -3.734, 18.595], [-1.835, -5.982, 18.613], [-4.002, -8.254, 18.62], [-6.165, -10.506, 18.594], [-1.824, -1.471, 18.59], [-4.0, -3.73, 18.576], [-6.185, -5.982, 18.602], [-1.825, -10.509, 18.58], [-6.164, -1.483, 18.596], [0.346, -5.995, 19.951], [-8.344, -1.465, 19.911], [-1.829, -3.736, 19.93], [-4.009, -5.989, 19.942], [-6.18, -8.243, 19.955], [0.347, -10.496, 19.933], [-3.993, -1.47, 19.899], [-6.169, -3.739, 19.922], [-1.828, -8.244, 19.959], [-3.996, -10.51, 19.932], [0.342, -8.246, 21.284], [0.35, -3.733, 21.253], [-1.832, -5.991, 21.281], [-4.006, -8.245, 21.28], [-6.176, -10.501, 21.261], [-1.821, -1.467, 21.248], [-3.996, -3.731, 21.257], [-6.177, -5.992, 21.282], [-1.826, -10.502, 21.26], [-6.163, -1.473, 21.245]]}}, {"contact_face": "(110)", "contact_strains_percent": [-3.5, -4.3], "area_angstrom2": 49.1, "formula": "Cd21Se24Si37W18", "electron_barrier_eV": -0.02, "hole_barrier_eV": 1.44, "interface_energy_J_per_m2": 1.72, "rough_electron_barrier_at_the_opposite_face_eV": -0.35, "depth_of_the_deepest_atom_whose_bonding_differs_from_the_bulks_angstrom": 3.8, "k_mesh": [4, 4, 1], "largest_force_eV_per_angstrom": 0.076, "relaxation_settled": true, "thickest_mixed_layer_angstrom": 0.0, "contact_atoms": 55, "contact_atoms_over_3.6_angstrom_from_the_semiconductors": 42, "structure_from_the_learned_potential": {"lattice_angstrom": [[0.0, 7.528, 0.0], [-6.519, -3.764, 0.0], [0.221, 0.717, 41.068]], "species": ["Si", "Si", "Si", "Si", "Si", "Si", "W", "W", "W", "W", "W", "W", "Si", "Si", "Si", "Si", "Si", "Si", "Se", "Se", "Se", "Cd", "Cd", "Cd", "Se", "Se", "Se", "Cd", "Cd", "Cd", "Se", "Se", "Se", "Cd", "Cd", "Cd", "Se", "Se", "Se", "Cd", "Cd", "Cd", "Se", "Se", "Se", "Cd", "Cd", "Cd", "Se", "Se", "Se", "Cd", "Cd", "Cd", "Se", "Se", "Se", "Cd", "Cd", "Cd", "Se", "Se", "Se", "Si", "Si", "Si", "W", "Si", "Si", "Si", "W", "W", "Si", "W", "W", "W", "Si", "Si", "Si", "Si", "Si", "Si", "Si", "Si", "Si", "W", "W", "W", "Si", "Si", "Si", "Si", "Si", "Si", "W", "W", "W", "Si", "Si", "Si"], "cartesian_positions_angstrom": [[-3.232, 3.138, -17.757], [-1.058, 6.902, -17.759], [-5.404, -0.626, -17.76], [-1.07, 1.878, -17.749], [-5.416, 1.878, -17.747], [-3.243, 5.642, -17.748], [-5.409, 4.393, -17.811], [-1.063, 4.393, -17.81], [-3.236, 0.629, -17.812], [-4.324, 2.509, -15.527], [-6.498, -1.255, -15.528], [-2.151, 6.273, -15.528], [-4.309, 0.008, -15.501], [-6.483, 3.773, -15.5], [-2.136, 3.772, -15.499], [-2.169, 1.244, -15.423], [-4.342, 5.008, -15.422], [0.004, 5.008, -15.422], [-4.339, 2.519, -12.903], [-2.166, 6.283, -12.903], [0.007, 2.519, -12.903], [-2.163, 3.776, -11.933], [-6.509, 3.776, -11.933], [-4.336, 0.012, -11.933], [-2.173, 3.767, -9.294], [-0.0, 0.004, -9.294], [-4.346, 0.003, -9.294], [-6.519, -1.251, -8.399], [-2.173, 6.277, -8.399], [-4.346, 2.513, -8.4], [-6.519, -1.255, -5.757], [-2.173, 6.273, -5.757], [-4.346, 2.509, -5.757], [-4.346, 0.0, -4.877], [0.0, 0.0, -4.877], [-2.173, 3.764, -4.877], [-4.346, 0.0, -2.212], [0.0, 0.0, -2.212], [-2.173, 3.764, -2.212], [-6.519, -1.255, -1.332], [-2.173, 6.273, -1.332], [-4.346, 2.509, -1.332], [-6.519, -1.255, 1.332], [-2.173, 6.273, 1.332], [-4.346, 2.509, 1.332], [-4.346, 0.0, 2.212], [0.0, 0.0, 2.212], [-2.173, 3.764, 2.212], [-4.346, 0.0, 4.877], [0.0, 0.0, 4.877], [-2.173, 3.764, 4.877], [-6.519, -1.255, 5.757], [-2.173, 6.273, 5.757], [-4.346, 2.509, 5.757], [-6.47, -1.34, 8.462], [-2.132, 6.248, 8.446], [-4.418, 2.496, 8.405], [-2.162, 3.682, 9.059], [-4.309, -0.023, 9.289], [-0.03, 7.473, 9.596], [-2.69, 1.253, 11.406], [-4.731, 4.69, 11.586], [-0.089, 5.186, 11.61], [-4.52, 2.418, 12.028], [-0.802, 2.616, 14.054], [-2.971, -1.151, 14.074], [-3.041, 1.374, 14.101], [-5.194, 0.045, 14.083], [-0.858, 0.102, 14.102], [-2.976, 3.889, 14.094], [-5.176, -2.427, 14.189], [-0.819, 5.119, 14.199], [-5.223, 2.612, 14.316], [-6.276, -0.534, 16.453], [-1.931, -0.526, 16.456], [-4.101, 3.228, 16.458], [-1.926, 1.979, 16.374], [-4.092, -1.782, 16.396], [-4.106, 0.715, 16.397], [-6.287, -3.041, 16.41], [-1.935, 4.479, 16.409], [-6.287, 1.967, 16.465], [-0.844, 2.599, 18.711], [-3.017, -1.163, 18.716], [-5.186, 2.602, 18.728], [-3.015, 1.348, 18.716], [-5.187, -2.417, 18.716], [-0.843, 5.111, 18.723], [-5.184, 0.092, 18.717], [-0.84, 0.094, 18.722], [-3.011, 3.857, 18.724], [-1.93, 4.481, 21.006], [-4.101, 0.718, 20.998], [-6.275, -3.046, 21.0], [-4.101, 3.23, 20.997], [-6.274, -0.535, 20.994], [-1.928, -0.535, 20.996], [-6.271, 1.974, 21.005], [-1.924, 1.974, 20.999], [-4.098, -1.789, 21.001]]}, "structure_relaxed_in_r2scan": {"lattice_angstrom": [[0.0, 7.528, 0.0], [-6.519, -3.764, 0.0], [0.243, 0.689, 41.145]], "species": ["Si", "Si", "Si", "Si", "Si", "Si", "W", "W", "W", "W", "W", "W", "Si", "Si", "Si", "Si", "Si", "Si", "Se", "Se", "Se", "Cd", "Cd", "Cd", "Se", "Se", "Se", "Cd", "Cd", "Cd", "Se", "Se", "Se", "Cd", "Cd", "Cd", "Se", "Se", "Se", "Cd", "Cd", "Cd", "Se", "Se", "Se", "Cd", "Cd", "Cd", "Se", "Se", "Se", "Cd", "Cd", "Cd", "Se", "Se", "Se", "Cd", "Cd", "Cd", "Se", "Se", "Se", "Si", "Si", "Si", "W", "Si", "Si", "Si", "W", "W", "Si", "W", "W", "W", "Si", "Si", "Si", "Si", "Si", "Si", "Si", "Si", "Si", "W", "W", "W", "Si", "Si", "Si", "Si", "Si", "Si", "W", "W", "W", "Si", "Si", "Si"], "cartesian_positions_angstrom": [[-3.27, 3.126, -17.823], [-1.097, 6.89, -17.826], [-5.443, -0.638, -17.826], [-1.093, 1.872, -17.823], [-5.44, 1.872, -17.821], [-3.267, 5.637, -17.823], [-5.441, 4.382, -17.858], [-1.094, 4.381, -17.857], [-3.268, 0.618, -17.858], [-4.354, 2.5, -15.582], [-6.528, -1.264, -15.583], [-2.181, 6.264, -15.583], [-4.352, 0.009, -15.562], [-6.525, 3.774, -15.562], [-2.178, 3.773, -15.56], [-2.182, 1.228, -15.538], [-4.355, 4.992, -15.538], [-0.009, 4.992, -15.537], [-4.298, 2.522, -12.869], [-2.125, 6.286, -12.87], [0.048, 2.522, -12.87], [-2.126, 3.784, -11.937], [-6.472, 3.784, -11.937], [-4.299, 0.02, -11.937], [-2.155, 3.769, -9.286], [0.018, 0.005, -9.285], [-4.328, 0.005, -9.286], [-6.504, -1.25, -8.41], [-2.158, 6.278, -8.41], [-4.331, 2.514, -8.41], [-6.519, -1.255, -5.757], [-2.173, 6.273, -5.757], [-4.346, 2.509, -5.757], [-4.346, 0.0, -4.877], [0.0, 0.0, -4.877], [-2.173, 3.764, -4.877], [-4.346, 0.0, -2.212], [0.0, 0.0, -2.212], [-2.173, 3.764, -2.212], [-6.519, -1.255, -1.332], [-2.173, 6.273, -1.332], [-4.346, 2.509, -1.332], [-6.519, -1.255, 1.332], [-2.173, 6.273, 1.332], [-4.346, 2.509, 1.332], [-4.346, 0.0, 2.212], [0.0, 0.0, 2.212], [-2.173, 3.764, 2.212], [-4.346, 0.0, 4.877], [0.0, 0.0, 4.877], [-2.173, 3.764, 4.877], [-6.519, -1.255, 5.757], [-2.173, 6.273, 5.757], [-4.346, 2.509, 5.757], [-6.487, -1.242, 8.462], [-2.157, 6.324, 8.439], [-4.439, 2.561, 8.366], [-2.204, 3.758, 9.082], [-4.327, 0.074, 9.378], [-0.025, 7.558, 9.596], [-2.682, 1.368, 11.35], [-4.59, 4.878, 11.44], [0.032, 5.407, 11.621], [-4.377, 2.699, 12.098], [-0.804, 2.569, 14.019], [-2.99, -1.184, 14.046], [-3.03, 1.342, 14.114], [-5.185, -0.001, 14.072], [-0.872, 0.057, 14.108], [-2.952, 3.849, 14.149], [-5.17, -2.485, 14.144], [-0.824, 5.078, 14.162], [-5.242, 2.555, 14.259], [-6.28, -0.584, 16.407], [-1.938, -0.576, 16.414], [-4.106, 3.181, 16.418], [-1.934, 1.935, 16.36], [-4.108, -1.831, 16.359], [-4.106, 0.672, 16.378], [-6.285, -3.086, 16.386], [-1.935, 4.438, 16.409], [-6.297, 1.92, 16.428], [-0.849, 2.559, 18.696], [-3.024, -1.203, 18.7], [-5.194, 2.56, 18.711], [-3.026, 1.307, 18.698], [-5.196, -2.46, 18.698], [-0.853, 5.069, 18.704], [-5.198, 0.049, 18.697], [-0.855, 0.054, 18.701], [-3.026, 3.815, 18.717], [-1.936, 4.442, 21.008], [-4.109, 0.678, 21.001], [-6.282, -3.085, 21.002], [-4.112, 3.188, 21.002], [-6.284, -0.576, 20.998], [-1.938, -0.576, 21.0], [-6.286, 1.935, 21.004], [-1.94, 1.934, 20.999], [-4.113, -1.829, 21.0]]}}, {"contact_face": "(101)", "contact_strains_percent": [3.0, -6.2], "area_angstrom2": 65.4, "formula": "Cd27Se32Si45W25", "electron_barrier_eV": -0.88, "hole_barrier_eV": 2.29, "interface_energy_J_per_m2": 1.78, "rough_electron_barrier_at_the_opposite_face_eV": 0.77, "depth_of_the_deepest_atom_whose_bonding_differs_from_the_bulks_angstrom": 3.5, "k_mesh": [4, 4, 1], "largest_force_eV_per_angstrom": 0.099, "relaxation_settled": true, "thickest_mixed_layer_angstrom": 0.0, "contact_atoms": 70, "contact_atoms_over_3.6_angstrom_from_the_semiconductors": 49, "structure_from_the_learned_potential": {"lattice_angstrom": [[8.692, 0.0, 0.0], [-4.346, 7.528, 0.0], [0.95, -1.897, 40.225]], "species": ["W", "W", "W", "W", "W", "Si", "Si", "Si", "Si", "Si", "Si", "Si", "Si", "Si", "Si", "W", "W", "W", "W", "W", "Se", "Se", "Se", "Se", "Cd", "Cd", "Cd", "Se", "Se", "Se", "Se", "Cd", "Cd", "Cd", "Cd", "Se", "Se", "Se", "Se", "Cd", "Cd", "Cd", "Cd", "Se", "Se", "Se", "Se", "Cd", "Cd", "Cd", "Cd", "Se", "Se", "Se", "Se", "Cd", "Cd", "Cd", "Cd", "Se", "Se", "Se", "Se", "Cd", "Cd", "Cd", "Cd", "Se", "Se", "Se", "Se", "Cd", "Cd", "Cd", "Cd", "Se", "Se", "Se", "Se", "Si", "Si", "Si", "Si", "Si", "W", "W", "W", "W", "W", "Si", "Si", "Si", "Si", "Si", "Si", "Si", "Si", "Si", "Si", "W", "W", "W", "W", "W", "Si", "Si", "Si", "Si", "Si", "Si", "Si", "Si", "Si", "Si", "W", "W", "W", "W", "W", "Si", "Si", "Si", "Si", "Si", "Si", "Si", "Si", "Si", "Si"], "cartesian_positions_angstrom": [[7.444, 0.306, -16.999], [-1.242, 6.357, -16.997], [3.102, 4.817, -16.977], [-1.24, 3.333, -16.974], [3.112, 1.826, -16.968], [1.222, 0.33, -16.067], [1.217, 3.282, -16.012], [1.262, 6.32, -15.994], [5.592, 4.848, -15.961], [5.607, 1.85, -15.945], [3.822, 0.331, -14.932], [-0.625, 1.762, -14.926], [3.754, 6.304, -14.927], [-0.604, 4.929, -14.918], [3.741, 3.305, -14.826], [1.787, 4.773, -14.103], [-2.52, 6.506, -14.089], [6.24, 0.263, -14.044], [6.283, 3.383, -14.034], [1.775, 1.727, -14.037], [0.111, 3.315, -12.733], [5.59, 5.015, -12.21], [5.808, 1.823, -12.13], [1.767, 6.197, -12.091], [0.005, 0.262, -12.021], [3.296, 0.312, -11.775], [3.089, 3.34, -11.807], [-0.004, 0.05, -9.387], [2.325, 3.739, -9.302], [4.198, 0.018, -9.281], [-2.078, 3.749, -9.337], [2.142, 6.3, -8.491], [4.53, 2.522, -8.374], [-2.257, 6.167, -8.395], [0.053, 2.56, -8.429], [2.173, 6.273, -5.757], [4.346, 2.509, -5.757], [-2.173, 6.273, -5.757], [0.0, 2.509, -5.757], [0.0, 0.0, -4.877], [6.519, 3.764, -4.877], [0.0, 7.528, -4.877], [2.173, 3.764, -4.877], [0.0, 0.0, -2.212], [6.519, 3.764, -2.212], [0.0, 7.528, -2.212], [2.173, 3.764, -2.212], [2.173, 6.273, -1.332], [4.346, 2.509, -1.332], [-2.173, 6.273, -1.332], [0.0, 2.509, -1.332], [2.173, 6.273, 1.332], [4.346, 2.509, 1.332], [-2.173, 6.273, 1.332], [0.0, 2.509, 1.332], [0.0, 0.0, 2.212], [6.519, 3.764, 2.212], [0.0, 7.528, 2.212], [2.173, 3.764, 2.212], [0.0, 0.0, 4.877], [6.519, 3.764, 4.877], [0.0, 7.528, 4.877], [2.173, 3.764, 4.877], [2.173, 6.273, 5.757], [4.346, 2.509, 5.757], [-2.173, 6.273, 5.757], [0.0, 2.509, 5.757], [2.102, 6.169, 8.429], [4.416, 2.503, 8.482], [-2.204, 6.281, 8.464], [0.005, 2.545, 8.445], [8.574, 0.006, 9.051], [4.352, -0.007, 9.227], [2.216, 3.609, 9.369], [-2.145, 3.842, 9.396], [6.791, 2.69, 11.797], [2.457, 4.691, 11.805], [-4.168, 7.45, 11.816], [-0.689, 7.466, 11.999], [0.99, 1.539, 13.325], [-3.355, 5.842, 13.33], [0.86, 4.443, 13.364], [5.205, 2.936, 13.368], [1.096, 7.454, 13.38], [-0.886, 5.985, 14.276], [3.463, 1.397, 14.281], [-0.866, 2.927, 14.289], [3.48, 4.455, 14.292], [3.494, 7.455, 14.323], [-2.758, 7.455, 15.205], [1.63, 5.932, 15.25], [5.976, 1.447, 15.252], [1.63, 2.962, 15.262], [5.975, 4.416, 15.261], [-0.27, 7.455, 16.219], [-0.26, 1.428, 16.235], [-0.262, 4.451, 16.234], [4.087, 5.955, 16.236], [4.085, 2.931, 16.237], [2.237, 4.444, 17.253], [-2.114, 5.951, 17.244], [2.223, 7.455, 17.26], [2.232, 1.431, 17.245], [6.584, 2.939, 17.254], [4.726, 4.443, 18.245], [0.376, 5.951, 18.244], [-3.972, 7.452, 18.242], [4.722, 1.427, 18.244], [0.38, 2.938, 18.244], [-1.522, 4.447, 19.244], [2.824, 5.95, 19.25], [-1.525, 7.454, 19.24], [7.17, 1.43, 19.249], [2.824, 2.934, 19.242], [0.968, 4.445, 20.243], [-3.38, 5.948, 20.24], [0.967, 7.455, 20.25], [0.967, 1.433, 20.242], [5.314, 2.935, 20.243], [3.456, 4.432, 21.255], [-0.885, 5.954, 21.252], [3.455, 7.458, 21.262], [3.462, 1.427, 21.256], [-0.885, 2.936, 21.258], [5.901, 4.425, 22.24], [1.568, 5.954, 22.256], [-2.795, 7.458, 22.234], [5.912, 1.433, 22.266], [1.559, 2.938, 22.25]]}, "structure_relaxed_in_r2scan": {"lattice_angstrom": [[8.692, 0.0, 0.0], [-4.346, 7.528, 0.0], [0.924, -1.888, 40.309]], "species": ["W", "W", "W", "W", "W", "Si", "Si", "Si", "Si", "Si", "Si", "Si", "Si", "Si", "Si", "W", "W", "W", "W", "W", "Se", "Se", "Se", "Se", "Cd", "Cd", "Cd", "Se", "Se", "Se", "Se", "Cd", "Cd", "Cd", "Cd", "Se", "Se", "Se", "Se", "Cd", "Cd", "Cd", "Cd", "Se", "Se", "Se", "Se", "Cd", "Cd", "Cd", "Cd", "Se", "Se", "Se", "Se", "Cd", "Cd", "Cd", "Cd", "Se", "Se", "Se", "Se", "Cd", "Cd", "Cd", "Cd", "Se", "Se", "Se", "Se", "Cd", "Cd", "Cd", "Cd", "Se", "Se", "Se", "Se", "Si", "Si", "Si", "Si", "Si", "W", "W", "W", "W", "W", "Si", "Si", "Si", "Si", "Si", "Si", "Si", "Si", "Si", "Si", "W", "W", "W", "W", "W", "Si", "Si", "Si", "Si", "Si", "Si", "Si", "Si", "Si", "Si", "W", "W", "W", "W", "W", "Si", "Si", "Si", "Si", "Si", "Si", "Si", "Si", "Si", "Si"], "cartesian_positions_angstrom": [[7.448, 0.306, -17.048], [-1.246, 6.342, -17.046], [3.096, 4.821, -17.045], [-1.248, 3.319, -17.038], [3.107, 1.819, -17.026], [1.221, 0.342, -16.073], [1.212, 3.278, -16.042], [1.232, 6.321, -16.019], [5.565, 4.822, -15.999], [5.574, 1.845, -15.976], [3.816, 0.335, -14.959], [-0.62, 1.757, -14.974], [3.764, 6.324, -15.014], [-0.602, 4.904, -14.989], [3.742, 3.305, -14.817], [1.798, 4.789, -14.139], [-2.516, 6.457, -14.115], [6.256, 0.265, -14.059], [6.279, 3.342, -14.081], [1.794, 1.743, -14.029], [0.122, 3.295, -12.744], [5.642, 5.06, -12.184], [5.9, 1.812, -12.123], [1.75, 6.165, -12.082], [0.038, 0.242, -12.038], [3.347, 0.44, -11.806], [3.091, 3.38, -11.797], [-0.016, 0.045, -9.373], [2.31, 3.757, -9.27], [4.179, 0.009, -9.276], [-2.096, 3.734, -9.298], [2.115, 6.319, -8.511], [4.5, 2.506, -8.386], [-2.277, 6.164, -8.412], [0.05, 2.552, -8.443], [2.173, 6.273, -5.757], [4.346, 2.509, -5.757], [-2.173, 6.273, -5.757], [0.0, 2.509, -5.757], [0.0, 0.0, -4.877], [6.519, 3.764, -4.877], [0.0, 7.528, -4.877], [2.173, 3.764, -4.877], [0.0, 0.0, -2.212], [6.519, 3.764, -2.212], [0.0, 7.528, -2.212], [2.173, 3.764, -2.212], [2.173, 6.273, -1.332], [4.346, 2.509, -1.332], [-2.173, 6.273, -1.332], [0.0, 2.509, -1.332], [2.173, 6.273, 1.332], [4.346, 2.509, 1.332], [-2.173, 6.273, 1.332], [0.0, 2.509, 1.332], [0.0, 0.0, 2.212], [6.519, 3.764, 2.212], [0.0, 7.528, 2.212], [2.173, 3.764, 2.212], [0.0, 0.0, 4.877], [6.519, 3.764, 4.877], [0.0, 7.528, 4.877], [2.173, 3.764, 4.877], [2.173, 6.273, 5.757], [4.346, 2.509, 5.757], [-2.173, 6.273, 5.757], [0.0, 2.509, 5.757], [2.114, 6.171, 8.421], [4.404, 2.519, 8.46], [-2.17, 6.319, 8.452], [-0.037, 2.558, 8.436], [8.593, 0.01, 9.016], [4.401, 0.022, 9.286], [2.188, 3.6, 9.355], [-2.186, 3.884, 9.406], [6.758, 2.675, 11.774], [2.418, 4.699, 11.787], [-4.128, 7.453, 11.804], [-0.671, 7.466, 12.022], [0.99, 1.523, 13.358], [-3.355, 5.852, 13.357], [0.835, 4.415, 13.346], [5.186, 2.956, 13.348], [1.12, 7.454, 13.396], [-0.873, 5.986, 14.258], [3.479, 1.39, 14.269], [-0.87, 2.921, 14.274], [3.48, 4.45, 14.271], [3.5, 7.453, 14.297], [-2.742, 7.451, 15.203], [1.636, 5.92, 15.222], [5.98, 1.451, 15.227], [1.652, 2.96, 15.253], [5.997, 4.413, 15.249], [-0.25, 7.448, 16.216], [-0.242, 1.415, 16.23], [-0.236, 4.448, 16.228], [4.106, 5.962, 16.228], [4.112, 2.929, 16.232], [2.253, 4.441, 17.234], [-2.11, 5.949, 17.24], [2.223, 7.451, 17.247], [2.237, 1.426, 17.235], [6.6, 2.935, 17.234], [4.718, 4.447, 18.256], [0.372, 5.952, 18.255], [-3.98, 7.456, 18.256], [4.716, 1.431, 18.251], [0.373, 2.935, 18.255], [-1.523, 4.443, 19.26], [2.82, 5.95, 19.262], [-1.529, 7.453, 19.252], [7.168, 1.43, 19.26], [2.822, 2.934, 19.258], [0.963, 4.446, 20.257], [-3.391, 5.949, 20.252], [0.961, 7.456, 20.258], [0.957, 1.432, 20.256], [5.309, 2.934, 20.252], [3.438, 4.432, 21.275], [-0.904, 5.961, 21.278], [3.433, 7.462, 21.272], [3.441, 1.43, 21.275], [-0.908, 2.942, 21.279], [5.893, 4.434, 22.276], [1.547, 5.951, 22.29], [-2.812, 7.455, 22.275], [5.887, 1.433, 22.299], [1.544, 2.936, 22.284]]}}], "notes_on_the_results": {"notes": ["in cells 1, 2 and 3 the two interfaces together are rich in the semiconductor's anions, as the search could choose among a face's endings and add atoms; a real contact with fewer to draw on could have another barrier", "at electron barriers under 0.16 eV the Fermi level is inside r²SCAN's own conduction band, whose electrons may hold the barrier up", "the search could add or remove atoms at the chemical potentials given, as if from a reservoir, and the interface energy includes what that gained; had the two crystals been their only source, with pure elements left over, the same cells would give 2.40 J/m², or less if those elements reacted in turn", "the calculated gap is 0.2 to 0.4 eV narrower than the measured one"]}, "run_times": ["structure search with the learned potential PET-MAD, 3 runs (100 to 185 atoms): 607 to 1,255 s each on 16 vCPUs (AMD EPYC).", "r²SCAN relaxation in our DFT code, 3 runs (100 to 185 atoms): 173 to 724 s each on 16 vCPUs (AMD EPYC).", "r²SCAN single point in our DFT code (185 atoms): 493 s on 60 vCPUs (AMD EPYC).", "r²SCAN single point in our DFT code, 2 runs (100 to 129 atoms): 125 to 254 s each on 16 vCPUs (AMD EPYC)."]}